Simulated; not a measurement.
{"formula": "ZnSnO3", "space_group": "R-3", "property": "Seebeck coefficient against doping and temperature", "of": {"carriers": "holes"}, "method": {"name": "Boltzmann equation at a constant relaxation time, on r²SCAN's bands with spin–orbit coupling", "program": "The DFT code and BoltzTraP2 26.3.1"}, "notes": ["BoltzTraP2 interpolated the bands from 325 k-points that symmetry leaves distinct, and misses further points near the edges by about 1 meV.", "Each mass is that of one parabolic band with as many holes and the same conductivity or Seebeck coefficient.", "The values without an axis are for grains of all orientations side by side.", "While one sign of carrier conducts, the coefficient depends on how the relaxation time changes with energy, and not on its length. The second set of values has scattering in proportion to the density of states, which in doped crystals missed measurements by more, nearly always falling short, and sometimes had the wrong sign.", "Doping only moves the Fermi level in the static crystal's bands, which is crude at 10²¹ per cm³. Phonon drag and polarons are left out, and whether the crystal can be so doped or so heated isn't calculated.", "The remaining notes are on the crystal's structure and ground state.", "A real form can lie above another if it is made at high pressure or temperature. DFT can also misrank two forms, as r²SCAN puts rutile above anatase, and hcp Co above bcc.", "The gap of an oxide of Zn, Cd, In or tetravalent Sn in r²SCAN is often half the real one."], "caution": "Some of these results are doubtful; see the notes after them.", "structure": {"cell": {"a": 5.3, "c": 14.058}, "sites": [["Zn", "6c", 0, 0, 0.1351], ["Sn", "6c", 0, 0, 0.3503], ["O", "18f", 0.0074, 0.3061, 0.2519]], "relaxed_in": "r²SCAN", "starting_structure": "a calculated one from the Materials Project"}, "values": {"net_doping_per_cm3": [1e+18, 1e+19, 1e+20, 1e+21], "seebeck_coefficient_microvolt_per_K": {"300 K": [795, 596, 398, 206], "600 K": [866, 668, 469, 272], "900 K": [900, 701, 503, 305]}, "seebeck_coefficient_with_scattering_by_density_of_states_microvolt_per_K": {"300 K": [745, 546, 349, 161], "600 K": [837, 639, 441, 247], "900 K": [887, 689, 490, 294]}, "seebeck_coefficient_by_axis_microvolt_per_K": {"a": {"300 K": [793, 594, 397, 205], "600 K": [867, 669, 470, 274], "900 K": [903, 705, 507, 309]}, "c": {"300 K": [796, 598, 400, 206], "600 K": [865, 667, 468, 271], "900 K": [896, 698, 500, 301]}}, "conductivity_over_relaxation_time_1e18_per_ohm_m_s": {"300 K": [0.008, 0.08, 0.8, 7.5], "600 K": [0.0059, 0.059, 0.59, 5.7], "900 K": [0.0048, 0.048, 0.48, 4.7]}, "conductivity_over_relaxation_time_by_axis_1e18_per_ohm_m_s": {"a": {"300 K": [0.0059, 0.059, 0.59, 5.5], "600 K": [0.0043, 0.043, 0.43, 4.2], "900 K": [0.0035, 0.035, 0.35, 3.5]}, "c": {"300 K": [0.012, 0.12, 1.2, 12], "600 K": [0.009, 0.09, 0.9, 8.7], "900 K": [0.0073, 0.073, 0.73, 7.1]}}, "fermi_level_below_the_valence_band_top_eV": {"300 K": [-0.18, -0.12, -0.06, 0.0], "600 K": [-0.42, -0.3, -0.18, -0.06], "900 K": [-0.67, -0.49, -0.31, -0.13]}, "conductivity_mass_in_electron_masses": {"300 K": [3.5, 3.5, 3.5, 3.7], "600 K": [4.8, 4.8, 4.8, 5.0], "900 K": [5.9, 5.9, 5.9, 6.0]}, "seebeck_mass_in_electron_masses": {"300 K": [10, 10, 10, 10], "600 K": [8.9, 9.0, 8.9, 8.8], "900 K": [7.7, 7.7, 7.7, 7.6]}, "highest_power_factor_over_relaxation_time_1e10_W_per_m_K2_s": {"300 K": 32, "600 K": 42, "900 K": 43}, "doping_at_that_power_factor_per_cm3": {"300 K": 1e+21, "600 K": 1e+21, "900 K": 1e+21}, "seebeck_coefficient_at_that_power_factor_microvolt_per_K": {"300 K": 206, "600 K": 272, "900 K": 305}, "gap_of_these_bands_eV": 2.21}, "ground_state": {"method": "r²SCAN", "program": "dft", "energy_above_hull_meV_per_atom": 55, "magnetic_order": "none"}, "notes_on_the_results": {"notes": ["The bands have a gap of 2.21 eV, against a gap of 2.20 eV without spin–orbit coupling.", "Within 0.3 eV of their top, the valence bands have maxima at a point near k = (0.27, −0.12, 0.32) (6 valleys), at a point near k = (0, 0, 0.43) (2 valleys, 0.05 eV lower) and at the zone-boundary point k = (0, 0.5, 1) (3 valleys, 0.19 eV lower). Here k is in the reciprocal axes of the conventional cell. Valleys with a barrier of under 15 meV between them count as one.", "The highest power factor is sought among the dopings of 10¹⁷ to 10²¹ per cm³ that give the coefficient the carriers' own sign, and leave the Fermi level within 0.5 eV of the gap. At 300, 600 and 900 K it is still rising at one of those limits.", "The remaining notes are on the crystal's structure and ground state.", "Another structure of this formula, one from the Materials Project in space group R3c, lies 23 meV per atom below the crystal."], "on_the_method": {"known_error": "In our only tests with gaps over 1 eV in r²SCAN, on three oxides and TiCoSb, whose gaps reach 2.2 eV, it fell short of all 14 measured coefficients, typically by a third."}}, "run_times": {"this_property": ["r²SCAN+SOC single point with band energies, 3 runs (10 atoms, 98 k-points): from 8 s (bands at 60 k-points) to 19 s (bands at 201 k-points) on 16 vCPUs (AMD EPYC), summing to 38 s.", "BoltzTraP2, band interpolation and Boltzmann transport (10 atoms, 10 bands, 325 irreducible k-points): 9 s on 4 vCPUs (AMD EPYC).", "BoltzTraP2, band interpolation and search for valleys (10 atoms, 10 bands, 325 irreducible k-points): 6 s on 4 vCPUs (AMD EPYC).", "Together these used 11 vCPU-minutes."]}}